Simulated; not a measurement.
{"material": "amorphous Si₇₆Y₂₄ oxide", "family": "silicate glasses and oxynitrides", "design": {"base": "Si", "second": "Y", "second_percent": 24, "third": null, "third_percent": 0, "fourth": null, "fourth_percent": 0, "nitrogen": 0}, "nominal_atomic_percent": {"O": 65.28, "Si": 26.39, "Y": 8.33}, "method": "The learned potential PET-MAD-S 1.6 cooled 6 melts of about 98 atoms (starting temperature 4000 to 4400 K) at 89 to 96 K/ps, with its pressure corrected to DFT's, to 45% of their starting temperature, and then to 300 K in a few ps. r²SCAN+rVV10 then relaxed each glass's atoms and volume at 0 K. Springs kept the hot anions from pairing. So fast a quench leaves more disorder than a real glass has, and the composition may really crystallise or unmix. VASP then calculated the cells in r²SCAN+rVV10 at one k-point, without spin. A cell counts as relaxed if no force is over 0.15 eV/Å. A learned potential proposes how the ions follow a strain or a field, and directions in which it slides are pinned. That can leave one cell's modulus a fifth too high. The moduli are Voigt's averages, an upper bound. Neighbours are counted within 1.32 times the cation's usual distance to its three nearest anions, and their means are over the cations. The mean bond length averages each kind of bond's median. The formation energy is from the elements' crystals and molecules, whose runs had their own cutoff and k-meshes, with no correction. The electrons' responses are plain r²SCAN's. The spectrum is of independent electrons on a finer mesh, with the empty bands raised by HSE06's shift. Tauc's line is fitted where α is 30,000 to 200,000 per cm, and no gap is given where it ends well below the cells' lowest transitions. The index is at 633 nm, from ε∞ in a finite field, with that spectrum's dispersion.", "check_against_measurements": {"summary": "Against measurements on dense films and bulk glasses of oxides and oxynitrides, this method's mean error, and its root-mean-square error in a change, were: density 1% low and 5% (45 cases); Young's modulus 18% low and 21% (29 cases); index 1% high and 3% (34 cases); dielectric constant κ 3% low and 37% (76 cases); Tauc gap 13% low and 23% (31 cases, and 1 with no value). Over amorphous materials of all sorts, they were 1% high and 2% for 50 bond lengths, and 1% high and 13% for 53 coordination numbers. No formation energy or thermal conductivity was compared.", "properties": {"density": {"bar": "met", "least_change_taken_as_resolved": "12%"}, "Young's modulus": {"bar": "missed, with an error in a change of 21% (23% among films), against a bar of 11% and 64% for predicting no change", "least_change_taken_as_resolved": "26%"}, "refractive index": {"bar": "missed, with an error in a change of 4.1% among films, against a bar of 3.5% and 19% for predicting no change", "least_change_taken_as_resolved": "7%"}, "dielectric constant κ": {"bar": "missed, with an error in a change of 37% (45% among films), against a bar of 15% and 90% for predicting no change", "least_change_taken_as_resolved": "57%"}, "Tauc gap": {"bar": "missed, with an error in a change of 23%, against a bar of 9% and 39% for predicting no change", "least_change_taken_as_resolved": "26%"}, "mean bond length": {"bar": "missed, with an error in a change of 2.7% among films, against a bar of 2% and 22% for predicting no change", "least_change_taken_as_resolved": "4%"}, "mean coordination number": {"bar": "missed, with an error in a change of 13% (15% among films), against a bar of 10% and 69% for predicting no change", "least_change_taken_as_resolved": "17%"}}}, "density_g_per_cm3": {"mean": 2.91, "standard_error": 0.043, "cells": 6}, "youngs_modulus_gpa": {"mean": 69.236, "standard_error": 3.186, "cells": 6}, "refractive_index": {"mean": 1.596, "standard_error": 0.007, "cells": 4}, "static_dielectric_constant": {"mean": 6.743, "standard_error": 0.14, "cells": 4}, "tauc_gap_ev": {"mean": 6.574, "standard_error": 0.071, "cells": 4}, "mean_coordination": {"mean": 4.525, "standard_error": 0.035, "cells": 6}, "mean_bond_length_angstrom": {"mean": 1.845, "standard_error": 0.006, "cells": 6}, "formation_energy_ev_per_atom": {"mean": -3.154, "standard_error": 0.005, "cells": 6}, "reuss_lower_bound_on_youngs_modulus_gpa": 56.018, "neighbours": {"O": {"Si": {"number": 1.63, "median_distance_angstrom": 1.626}, "Y": {"number": 0.773, "median_distance_angstrom": 2.308}}, "Si": {"O": {"number": 4.013, "median_distance_angstrom": 1.626}}, "Y": {"O": {"number": 6.188, "median_distance_angstrom": 2.308}}}, "spectrum": {"note": "Near and below the gap it includes the defect states that so fast a quench leaves.", "photon_energy_ev": [5.6, 6.1, 6.6, 7.1, 7.6, 8.1, 8.6, 9.1, 9.6], "epsilon_2": [0.0, 0.002, 0.021, 0.108, 0.358, 0.755, 1.253, 1.568, 1.74]}, "notes_on_the_results": {"remarks": ["HSE06's highest filled and lowest empty levels at Γ, which may be a defect's, lie 6.09, 5.77, 6.21, 5.88 eV apart in the cells. It puts the six levels on each side of the gap 1.18 eV further apart, on average, than r²SCAN does.", "Tauc's line is fitted to the cells' mean r²SCAN spectrum of independent electrons, raised by that much, where α is 30,000 to 200,000 cm⁻¹. α first reaches 10,000 cm⁻¹ at 6.90 eV and 100,000 cm⁻¹ at 7.85 eV.", "The cells' own indices are 1.606, 1.576, 1.597, 1.605, and those cells' mean density is 2.968 g/cm³."]}, "run_times": ["melt and quench on the learned potential PET-MAD-S 1.6 (with VASP's single points, to correct its pressure), 6 runs (98 atoms): 5,179 to 6,313 s each on 4 vCPUs (AMD EPYC).", "r²SCAN+rVV10 relaxation in VASP, 6 runs (98 atoms): 422 to 1,235 s each on 16 vCPUs (AMD EPYC, Intel Xeon).", "r²SCAN response to a field in VASP, 4 runs (98 atoms): 1,489 to 3,008 s each on 16 vCPUs (AMD EPYC).", "r²SCAN+rVV10 force constants in VASP, 4 runs (98 atoms): 457 to 788 s each on 16 vCPUs (AMD EPYC, Intel Xeon).", "r²SCAN+rVV10 elastic constants in VASP, 6 runs (98 atoms): 714 to 1,422 s each on 16 vCPUs (AMD EPYC, Intel Xeon).", "HSE06 levels in VASP, 4 runs (98 atoms): 164 to 326 s each on 16 vCPUs (AMD EPYC).", "r²SCAN optical spectrum in VASP, 4 runs (98 atoms): 398 to 741 s each on 16 vCPUs (AMD EPYC, Intel Xeon).", "r²SCAN response to a field in VASP (again, by damped steps, as the Born charges had missed their sum rule) (98 atoms): 3,013 s on 16 vCPUs (AMD EPYC)."]}